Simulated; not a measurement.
{"formula": "C24H34O14", "space_group": "P-1", "property": "spin–orbit splittings at the band edges", "method": {"name": "r²SCAN with spin–orbit coupling", "program": "dft", "known_error": "In our tests on 11 semiconductors with no atom heavier than tellurium, r²SCAN's split-off energies were typically 5% under the measured ones (in Carrier and Wei, arXiv:cond-mat/0403409), while its gaps are usually too narrow, and its spin splittings have had only one test against measurement (Sakano et al., arXiv:1205.3005)."}, "notes": ["The bands, and so the gap, were made self-consistent with spin–orbit coupling, with no atom moved.", "The crystal has an inversion, which with time reversal keeps every level twofold, so no band's spins are split.", "Coordinates of k are in the reciprocal axes of the conventional cell.", "The remaining notes are on the crystal's structure and ground state.", "In a crystal of molecules, the gap in r²SCAN+rVV10 was typically 35 to 45% narrower than by G₀W₀ in our tests."], "values": {"r²SCAN_gap_without_the_coupling_eV": 4.16, "r²SCAN_gap_with_the_coupling_eV": 4.16, "valence_top_at": "zone-boundary point k = (0, 0.5, 0)", "conduction_bottom_at": "zone-boundary point k = (0, 0.5, −0.5)", "valence_spin_splitting_meV": 0, "valence_spin_splitting_coefficient_α_eV_Å": 0, "conduction_spin_splitting_meV": 0, "conduction_spin_splitting_coefficient_α_eV_Å": 0}, "structure": {"cell": {"a": 8.835, "b": 9.227, "c": 9.09, "alpha": 90.94, "beta": 107.23, "gamma": 116.8}, "sites": [["C", "2i", 0.0482, 0.4297, 0.1298], ["C", "2i", 0.0575, 0.6698, 0.0182], ["C", "2i", 0.0973, 0.3529, 0.2695], ["C", "2i", 0.1086, 0.6002, 0.1472], ["C", "2i", 0.1216, 0.7269, 0.4048], ["C", "2i", 0.1185, 0.8524, 0.0375], ["C", "2i", 0.2286, 0.7081, 0.3049], ["C", "2i", 0.2504, 0.8017, 0.5683], ["C", "2i", 0.2704, 0.3408, 0.2899], ["C", "2i", 0.3104, 0.2605, 0.4281], ["C", "2i", 0.3021, 0.95, 0.0158], ["C", "2i", 0.348, 0.1244, -0.0017], ["H", "2i", 0.0125, 0.7709, 0.7421], ["H", "2i", 0.0126, 0.6064, 0.403], ["H", "2i", 0.0205, 0.8773, 0.953], ["H", "2i", 0.0632, 0.8056, 0.3587], ["H", "2i", 0.1159, 0.4229, 0.377], ["H", "2i", 0.1279, 0.8997, 0.1523], ["H", "2i", 0.2584, 0.2724, 0.1847], ["H", "2i", 0.265, 0.2623, 0.879], ["H", "2i", 0.3126, 0.6568, 0.3699], ["H", "2i", 0.2986, 0.8922, 0.908], ["H", "2i", 0.3221, 0.8307, 0.2929], ["H", "2i", 0.3372, 0.0726, 0.4895], ["H", "2i", 0.318, 0.4122, 0.7276], ["H", "2i", 0.3844, 0.4646, 0.3117], ["H", "2i", 0.362, 0.7407, 0.7564], ["H", "2i", 0.3859, 0.5317, 0.8854], ["H", "2i", 0.41, 0.9495, 0.1122], ["O", "2i", 0.2225, 0.1406, 0.8936], ["O", "2i", 0.2633, 0.6902, 0.6521], ["O", "2i", 0.3238, 0.1274, 0.395], ["O", "2i", 0.3266, 0.3114, 0.5598], ["O", "2i", 0.3001, 0.4207, 0.8272], ["O", "2i", 0.3426, 0.9508, 0.6189], ["O", "2i", 0.4944, 0.2441, 0.0758]], "relaxed_in": "r²SCAN+rVV10", "starting_structure": "a measured one from the Crystallography Open Database"}, "ground_state": {"method": "r²SCAN+rVV10", "program": "dft", "energy_above_hull_meV_per_atom": 124, "magnetic_order": "none"}, "notes_on_the_results": {"notes": ["Without the coupling, neither edge is a threefold level that lies clear of the other bands, so no split-off energy is given.", "The remaining notes are on the crystal's structure and ground state.", "Its volume ends 8% smaller than in the measured structure from which it began. The calculation leaves out thermal and zero-point expansion."]}, "run_times": {"this_property": ["r²SCAN single point, 2 runs (72 atoms): 10 s (18 k-points) and 35 s (80 k-points) on 16 vCPUs (Intel Xeon).", "r²SCAN single point with band energies, 2 runs (72 atoms, 18 k-points): 26 s (bands at 44 k-points) and 72 s (bands at 96 k-points) on 16 vCPUs (Intel Xeon).", "r²SCAN+SOC single point with band energies (72 atoms, 18 k-points, with a search for the band edges over many further k-points): 56 s on 16 vCPUs (Intel Xeon).", "Together these used 53 vCPU-minutes."]}}